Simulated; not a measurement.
{"formula": "HfPdAs", "space_group": "P-62m", "property": "plasma frequency and Fermi velocity", "method": {"name": "r²SCAN", "program": "The DFT code and BoltzTraP2 26.3.1", "known_error": "In our tests on 28 metals, its plasma frequencies missed the measured ones by 13% in the median and were mostly too high, most of all in the magnets Fe and FeSn, at 1.7 and 2.6 times the measured."}, "notes": ["BoltzTraP2 interpolated the bands from 288 irreducible k-points. The sums over the Fermi surface are at 300 K, without spin–orbit coupling. The plasma frequency is Drude's, unscreened. All electrons are taken to have one mean free path λ, which isn't calculated. Correlations that make electrons heavier are left out."], "caution": "The crystal's structure or ground state is in some doubt; see the notes after the results.", "structure": {"cell": {"a": 6.697, "c": 3.934}, "sites": [["Hf", "3f", 0.4027, 0, 0], ["Pd", "3g", 0.7342, 0, 0.5], ["As", "1a", 0, 0, 0], ["As", "2d", "1/3", "2/3", 0.5]], "relaxed_in": "r²SCAN", "starting_structure": "a calculated one from the Materials Cloud three-dimensional crystals database, as copied in the data set Massive Atomic Diversity"}, "values": {"plasma_frequency_eV": 2.72, "rms_fermi_velocity_1e5_m_per_s": 3.05, "resistivity_times_mean_free_path_1e-16_ohm_m2": 22.1, "lowest_plasma_frequency_eV": 2.46, "highest_plasma_frequency_eV": 3.18, "resistivity_times_mean_free_path_along_best_axis_1e-16_ohm_m2": 18.5, "resistivity_times_mean_free_path_along_worst_axis_1e-16_ohm_m2": 24.5}, "ground_state": {"method": "r²SCAN", "program": "dft", "energy_above_hull_meV_per_atom": 111, "magnetic_order": "none"}, "notes_on_the_results": {"notes": ["The plasma frequency is 2.46 eV in the ab plane and 3.18 along c, with a root mean square of 2.72. On their own k-mesh, these sums have 0.52 states per eV and atom at the Fermi level.", "The resistivity times λ is 24.5 × 10⁻¹⁶ Ω m² in the ab plane and 18.5 along c, with a harmonic mean of 22.1.", "The remaining notes are on the crystal's structure and ground state.", "Another structure of this formula, one built by analogy with a form of HfNiAs, in space group Pnma, lies 14 meV per atom below the crystal."]}, "run_times": {"this_property": ["r²SCAN single point with band energies, 2 runs (9 atoms, 360 k-points): 27 s (bands at 56 k-points) and 40 s (bands at 126 k-points) on 4 vCPUs (AMD EPYC).", "r²SCAN single point with band energies, 3 runs (9 atoms, 360 k-points): from 18 s (bands at 288 k-points) to 24 s (bands at 320 k-points) on 16 vCPUs (AMD EPYC), summing to 65 s.", "BoltzTraP2, band interpolation and Boltzmann transport, 3 runs (9 atoms, 5 bands): from 3 s (56 irreducible k-points) to 4 s (288 irreducible k-points) on 4 vCPUs (AMD EPYC), summing to 10 s.", "Together these used 22 vCPU-minutes."]}}